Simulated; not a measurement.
{"fragment": "Ir(CH3C(CH2)CH3)(CO)3", "formula": "IrC7H8O3", "face": "IrAl(110)", "about": "Part of a network of reactions for the thermal atomic layer deposition of IrAl on itself. The slab was cut from the crystal at rev-vdW-DF2's lattice (a = 3.006 Å), and is 6.5 Å thick, with its lowest 50% of atoms held and Al and Ir outermost. In rev-vdW-DF2 it had the lowest surface energy, by only 1 to 3%, of 8 endings of 5 low-index faces that aren't polar, each in its smallest cell, at chemical potentials midway between those of the film's equilibria with its two neighbouring solids. In rev-vdW-DF2's tests of this slab with Cl, CO and an adatom, a finer k-mesh than the energies' moved an energy of adsorption by up to 0.04 eV (2.2%), a wider cell (where the site was the same) by 0.02 eV (1.0%), and more held layers by 0.08 eV (4.1%), where the percentages are of those energies' mean size.", "method": "Plane-wave PAW DFT. rev-vdW-DF2 made the structures and vibrations, from starts that learned potentials proposed, and r²SCAN+rVV10, optB88-vdW and RPBE are single points on those structures. optB88-vdW is close kin to rev-vdW-DF2, so their agreement shows little, and RPBE has no dispersion, so it binds large fragments too weakly. A star marks what is adsorbed. Each fragment is alone in its cell on a clean face, where a film that grows is crowded and rough. Energies are electronic, with no zero-point energy unless they say so. The slab is Al56Ir56, with its lowest 56 atoms held, in a cell of 1.79 nm² by 25 Å, with a dipole correction. Its k-mesh is 2×2 shifted for structures and 2×2 shifted for energies, which are extrapolated from a Gaussian smearing of 0.2 eV. Each energy had a search for lower electronic states. rev-vdW-DF2's also tested for a magnet, and the other methods have spin only where it found one. Free molecules and solids were relaxed in rev-vdW-DF2 too, in cells and meshes of their own, and each method has one cutoff for them and the slab. Atoms count as bonded within 1.22 times the sum of their covalent radii plus 0.1 Å, and hollows of different stacking aren't told apart. Wavenumbers are with the slab held still, so by the reduced mass the stretch of a bond to one of its atoms is too low, by up to about half where that atom is much the lighter.", "search": "The learned potential PET-MAD relaxed 112 starts, which were made by docking it at random sites. It then tried 96 changes to the lowest. Another learned potential relaxed 144 more starts. DFT relaxed 4 of the proposed structures.", "known_errors": ["Against 9 binding energies of H, O and small molecules on Ru, Rh and Ir, derived from measurements, the mean absolute error was 0.33 eV (29% of the mean size) in rev-vdW-DF2, 0.49 (43%) in r²SCAN+rVV10, 0.33 (29%) in optB88-vdW and 0.29 (25%) in RPBE. In rev-vdW-DF2, all of them were too strong. RPBE's error is mostly that of NH₃ and two alkanes, which it binds too weakly or not at all. In rev-vdW-DF2, 7 differences between them of over 0.2 eV (0.61 on average) were 25% off, and 100% had the right sign. So rev-vdW-DF2 missed our pass mark (0.2 eV and 25%, with differences under 50% off and 85% right in sign). Trends between faces are barely tested. No measured case had a halogen, a precursor or a large ligand, or was on Mo or a compound.", "In all 26 whole reactions that were checked against tabulated enthalpies (of metal halides, carbonyls and RuO₄), all four methods put the way from the gaseous precursor to the film too far uphill, by a mean 1.6 to 1.9 eV a molecule (47% to 57% of the mean size). Their spread doesn't show this error, and how it's shared among the steps is unknown.", "A random 75 early fragments were searched again, about three times as hard and from another seed. In rev-vdW-DF2 that found a state over 0.1 eV lower (3% of a mean formation energy) in 6 of them, by at most 0.8 eV. The larger ones among them had had about 50 to 65 starts on PET-MAD, where later ones have 112."], "first_starts_that_became_something_else_on_PET-MAD": {"Ir(CH3C(CH2)CH3)(CO)2* + CO*": 50, "Ir(CO)3* + CH3C(CH2)CH3*": 7, "Ir(CO)2* + CH3C(CH2)CH3* + CO*": 5, "Ir(CH3C(CH)CH3)(CO)2* + CO* + H*": 1}, "formation_energy_eV": {"reaction": "Ir(solid) + 7 CH4(g) + 3 H2O(g) → Ir(CH3C(CH2)CH3)(CO)3* + 13 H2(g)", "rev-vdW-DF2": 6.36, "r²SCAN+rVV10": 7.13, "optB88-vdW": 6.06, "RPBE": 8.79, "range": "2.73 eV, 39% of their mean size (1.07 eV without RPBE)", "signs": "agree"}, "in_rev-vdW-DF2": {"bonded": "Ir to 2 Al and 2 Ir; C to 1 Ir (×2)", "bonds_to_the_slab_Å": {"Ir1–Al(s)": [2.51, 2.61], "Ir1–Ir(s)": [2.88, 2.88], "C16–Ir(s)": [2.0], "C18–Ir(s)": [2.01]}, "own_bonds_Å": {"Ir1–C2": 2.26, "C2–C5": 1.4, "C5–C6": 1.51, "C5–C10": 1.51, "Ir1–C14": 1.91, "C14–O15": 1.15, "Ir1–C16": 2.16, "C16–O17": 1.18, "Ir1–C18": 2.16, "C18–O19": 1.18}, "bader_charge_e": -1.05, "bader_charges_e": {"Ir1": -0.33, "C2": -0.09, "C5": -0.05, "C6": 0.01, "C10": 0.01, "C14": 0.96, "O15": -1.11, "C16": 0.8, "O17": -1.12, "C18": 0.8, "O19": -1.11}, "work_function_eV": {"clean": 5.18, "with_it": 4.99}, "d_band_centre_of_the_bonded_atoms_when_clean_eV": -1.7, "largest_move_of_a_slab_atom_Å": 0.2, "wavenumbers_cm-1": "35 57 62 74 80 85 98 111 123 126 137 168 194 196 225 230 320 324 377 381 391 423 428 438 459 464 485 508 513 788 850 921 942 989 1004 1018 1035 1254 1341 1344 1352 1403 1410 1422 1436 1494 1780 1798 1994 2779 2832 2931 2936 3030 3050 3051 3116", "poses_and_their_eV_above_it_on_the_structures_mesh": [["Ir to 2 Al and 2 Ir; C to 1 Ir (×2)", 0.0], ["Ir to 2 Al and 2 Ir; C to 1 Ir (×2)", 0.12], ["Ir to 1 Al and 2 Ir; C to 1 Ir; C to 1 Al and 1 Ir; O to 1 Al", 0.16], ["Ir to 1 Al and 2 Ir; C to 1 Ir (×2)", 0.29]], "structure_Å": "Ir1 0.00 0.00 1.88; C2 -0.68 -0.52 3.96; H3 0.15 -1.06 4.42; H4 -0.95 0.42 4.44; C5 -1.68 -1.25 3.29; C6 -1.57 -2.75 3.18; H7 -1.87 -3.13 2.18; H8 -0.56 -3.12 3.38; H9 -2.26 -3.21 3.90; C10 -3.08 -0.71 3.21; H11 -3.13 0.37 3.41; H12 -3.70 -1.22 3.96; H13 -3.56 -0.90 2.23; C14 1.37 1.00 2.77; O15 2.14 1.57 3.40; C16 1.24 -1.77 1.95; O17 1.74 -2.32 2.88; C18 -1.31 1.71 1.96; O19 -1.71 2.33 2.89; Al(s) 1.24 0.88 -0.12; Al(s) -1.44 -1.02 -0.05; Ir(s) 1.13 -1.83 -0.05; Ir(s) -1.35 1.67 -0.05"}, "run_times": ["a search for a fragment's poses with the learned potential PET-MAD (131 atoms): 1,821 s on 16 vCPUs (Intel Xeon).", "relaxations with a learned potential, and not DFT (131 atoms): 40 s on one shared H100.", "rev-vdW-DF2 relaxation of a slab, 5 runs (112 to 131 atoms): 81 to 1,674 s each on 16 vCPUs (AMD EPYC, Intel Xeon).", "rev-vdW-DF2 single point on a slab, with a search for lower electronic states, 3 runs (112 to 131 atoms): 57 to 543 s each on 16 vCPUs (AMD EPYC).", "r²SCAN+rVV10 single point on a slab, with a search for lower electronic states, 2 runs (112 to 131 atoms): 245 to 802 s each on 16 vCPUs (AMD EPYC, Intel Xeon).", "optB88-vdW single point on a slab, with a search for lower electronic states, 2 runs (112 to 131 atoms): 75 to 106 s each on 16 vCPUs (AMD EPYC).", "RPBE single point on a slab, with a search for lower electronic states, 2 runs (112 to 131 atoms): 50 to 139 s each on 16 vCPUs (AMD EPYC, Intel Xeon).", "rev-vdW-DF2 force constants of an adsorbate by finite differences in the DFT code, 4 runs (131 atoms): 981 to 1,586 s each on 16 vCPUs (AMD EPYC, Intel Xeon)."]}